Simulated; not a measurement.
{"formula": "Mn7(HPO4)4(PO4)2", "space_group": "P-1", "property": "band gap and magnetic moments under pressure", "method": {"name": "r²SCAN+U (U = 1.7 eV on Mn), from cells of slightly less and more volume with the shape and atoms relaxed, at 0 K", "program": "dft", "known_error": "In our tests of r²SCAN on nine mostly stiff crystals without moments, the gap's dE/d ln V was on average 1.0 eV from the measured one and its dE/dP 7 meV per GPa, though a soft crystal's error per GPa can be many times that, and those tests say nothing of a magnet's slopes."}, "notes": ["The remaining notes are on the crystal's structure and ground state.", "In our tests on oxides of divalent Mn or Ni, the gap in r²SCAN with a U was mostly too narrow, by up to 1.8 eV.", "r²SCAN+U can choose the wrong magnetic order, or give one to a crystal that really has none."], "caution": "Some of these results are doubtful; see the notes after them.", "structure": {"cell": {"a": 6.622, "b": 8.063, "c": 9.748, "alpha": 104.17, "beta": 109.74, "gamma": 101.02}, "sites": [["Mn", "1a", 0, 0, 0], ["Mn", "2i", 0.0514, 0.7149, 0.513], ["Mn", "2i", 0.2815, 0.8163, 0.2821], ["Mn", "2i", 0.3876, 0.454, 0.113], ["H", "2i", 0.1808, 0.8749, 0.8099], ["H", "2i", 0.3703, 0.4217, 0.5548], ["P", "2i", 0.0828, 0.5792, 0.8259], ["P", "2i", 0.2296, 0.1419, 0.7808], ["P", "2i", 0.4157, 0.2336, 0.3759], ["O", "2i", 0.0228, 0.1655, 0.665], ["O", "2i", 0.0481, 0.5445, 0.6554], ["O", "2i", 0.1062, 0.7784, 0.9014], ["O", "2i", 0.1245, 0.5401, 0.1677], ["O", "2i", 0.2105, 0.9339, 0.7322], ["O", "2i", 0.2249, 0.185, 0.9423], ["O", "2i", 0.262, 0.0618, 0.2427], ["O", "2i", 0.2803, 0.2979, 0.476], ["O", "2i", 0.2961, 0.5346, 0.9098], ["O", "2i", 0.3849, 0.8028, 0.512], ["O", "2i", 0.4469, 0.2384, 0.7753], ["O", "2i", 0.4905, 0.3861, 0.3212]], "relaxed_in": "r²SCAN+U (U = 1.7 eV on Mn)", "starting_structure": "a measured one from the Crystallography Open Database"}, "values": {"gap_slope_with_pressure_meV_per_GPa": -4.7, "gap_slope_with_log_volume_eV": 0.45, "least_direct_gap_slope_with_log_volume_eV": -0.43, "log_moment_slope_with_log_volume": 0.04, "hydrostatic_bulk_modulus_GPa": 95.0}, "ground_state": {"method": "r²SCAN+U", "program": "dft", "energy_above_hull_meV_per_atom": 0, "band_gap_eV": 3.71, "magnetic_order": "ferrimagnetic", "kind_of_order_is_decided_in_this_method": false}, "notes_on_the_results": {"notes": ["With 2% less and more volume (steps of 0.02 in ln V), and the shape and atoms relaxed, in the same magnetic order, the pressure changes by +1.98 and −1.82 GPa, which is a bulk modulus of 95.0 GPa. Each 1% of volume changes a by 0.31%, b by 0.25% and c by 0.34%, and the angles too.", "The r²SCAN+U gap changes by −8 meV when squeezed and by +10 meV when stretched, so dE/d ln V is 0.45 eV and dE/dP is −4.7 meV per GPa.", "The least direct gap changes by +9 meV when squeezed and by −8 meV when stretched, so its dE/d ln V is −0.43 eV and its dE/dP is 4.5 meV per GPa.", "The integral of the spin density's size, which is 0.84 μB per atom, changes by −0.09% when squeezed and by +0.09% when stretched, so d ln m/d ln V is 0.04. The net moment doesn't change.", "A slope of under 1 eV in the volume is within the method's error, so even its sign is unsure.", "The remaining notes are on the crystal's structure and ground state.", "The magnetic order is undecided, since the lowest states are too close to rank with confidence.", "The gap depends on the order: in r²SCAN+U and on the same k-points, another state, with opposed spins and no net moment, has a gap that is 0.19 eV wider."]}, "run_times": {"this_property": ["r²SCAN+U relaxation in a fixed cell, 11 runs (41 atoms, 96 k-points, spin-polarised): from 1.9 min (4 steps) to 4.2 min (6 steps) on 16 vCPUs (AMD EPYC), summing to 31 min.", "r²SCAN+U single point with band energies, 3 runs (41 atoms, 96 k-points, bands at 81 k-points, spin-polarised): 74 to 77 s each on 16 vCPUs (AMD EPYC), summing to 3.8 min.", "Together these used 9.2 vCPU-hours."]}}